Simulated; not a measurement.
{"formula": "RePO3Cl6", "space_group": "P2_1/c", "property": "relaxed structure and formation energy", "method": {"name": "r²SCAN+rVV10", "program": "dft", "known_error": "On crystals of molecules or chains in our tests, it missed measured formation enthalpies by 0.07 eV per atom and volumes by 3% on average. Its competing phases and elements may have used any of our builds. Put on one zero, their energies agreed within 0.13 meV per atom in nine of ten, but about one magnetic run in fifty ended in another state."}, "notes": ["A learned potential took the relaxation's first steps, and DFT finished it. No distortion of lower symmetry was looked for, except any that an order of spins or orbitals brings, so the crystal may be unstable against one.", "The values with spin–orbit coupling rest on a further run, with no atom moved. All the others leave it out.", "The hull is built from a list of measured and predicted phases of these elements, in the same method. Most of those were relaxed by a learned potential and then loosely by DFT, which in a few left the potential's cell as it was.", "In our tests the cohesive energies of 22 transition metals missed by 0.4 eV per atom on average, and a compound carries its elements' errors in proportion.", "The cohesive energy is relative to free atoms, and not to free molecules.", "A label such as O1 counts that element's sites, in the structure's order.", "The formation energy is relative to hcp Re, black P (measured enthalpies usually start from red P or else from white P, which lies higher), O₂ molecules and Cl₂ molecules.", "Our list of phases has no other structure of this formula, so none was compared.", "In a crystal of molecules, the gap in r²SCAN+rVV10 was typically 35 to 45% narrower than by G₀W₀ in our tests."], "values": {"formation_energy_eV_per_atom": -1.232, "energy_above_hull_meV_per_atom": 24, "cohesive_energy_eV_per_atom": 3.77, "band_gap_eV": 2.1, "gap_is_direct": true, "least_direct_gap_eV": 2.1, "density_g_per_cm3": 3.21, "volume_Å3_per_atom": 22.47, "magnetic_order": "none", "formation_energy_with_spin_orbit_eV_per_atom": -1.225, "band_gap_with_spin_orbit_eV": 2.04, "least_direct_gap_with_spin_orbit_eV": 2.04, "dimensions_of_bonding": 0, "is_polar": false, "nearest_neighbours_Å": {"P–O": 1.48, "Re–O": 1.68, "P–Cl": 1.97, "Re–Cl": 2.29}, "neighbours": {"Re": "3 O (1 at 1.68, 1 at 1.70 and 1 at 2.31 Å, the nearest two 103° apart) and 3 Cl (1 at 2.29, 1 at 2.32 and 1 at 2.38 Å) [ReO₃Cl₃ octahedron, uneven bonds, angles 79 to 103°]", "P": "1 O at 1.48 Å and 3 Cl (1 at 1.97 and 2 at 1.98 Å)", "O1 and O2": "1 Re at 1.68 to 1.70 Å", "O3": "1 P at 1.48 Å and 1 Re at 2.31 Å (P–O–Re 145°)", "Cl1, Cl2 and Cl5": "1 Re at 2.29 to 2.38 Å", "Cl3, Cl4 and Cl6": "1 P at 1.97 to 1.98 Å"}, "lowest_mixture_of_other_formulas": [{"formula": "ReCl6", "space_group": "R-3", "share_of_atoms": 0.318, "formation_energy_eV_per_atom": -0.808, "structure_is_from": "the Materials Project"}, {"formula": "P2O5", "space_group": "Pnma", "share_of_atoms": 0.318, "formation_energy_eV_per_atom": -2.163, "structure_is_from": "the Materials Project"}, {"formula": "ReOCl4", "space_group": "P2_1/c", "share_of_atoms": 0.273, "formation_energy_eV_per_atom": -1.069, "structure_is_from": "the Materials Project"}, {"formula": "Cl2", "space_group": "Cmce", "share_of_atoms": 0.091, "formation_energy_eV_per_atom": -0.207, "structure_is_from": "the Materials Project"}], "energy_above_that_mixture_meV_per_atom": 24}, "structure": {"cell": {"a": 6.129, "b": 12.276, "c": 13.318, "beta": 99.34}, "sites": [["Re", "4e", 0.1175, 0.2059, -0.0019], ["P", "4e", 0.4099, 0.0986, 0.6732], ["O", "4e", 0.0362, 0.6003, 0.5529], ["O", "4e", 0.2171, 0.2404, 0.3973], ["O", "4e", 0.3199, 0.1497, 0.5749], ["Cl", "4e", 0.0395, 0.185, 0.1663], ["Cl", "4e", 0.161, 0.6649, 0.0156], ["Cl", "4e", 0.1802, 0.0373, 0.7457], ["Cl", "4e", 0.396, 0.0253, 0.3464], ["Cl", "4e", 0.4374, 0.1144, 0.0573], ["Cl", "4e", 0.4108, 0.6976, 0.7295]], "relaxed_in": "r²SCAN+rVV10", "before_relaxation": {"source": "a calculated one from the Materials Project", "space_group": "P2_1/c", "cell": {"a": 6.579, "b": 12.927, "c": 14.205, "beta": 99.83}, "sites": [["Re", "4e", 0.1158, 0.2075, 0.0023], ["P", "4e", 0.4066, 0.099, 0.6732], ["O", "4e", 0.0292, 0.6071, 0.5507], ["O", "4e", 0.215, 0.2371, 0.4092], ["O", "4e", 0.3176, 0.1502, 0.5819], ["Cl", "4e", 0.0452, 0.1856, 0.1604], ["Cl", "4e", 0.1427, 0.6688, 0.0094], ["Cl", "4e", 0.1969, 0.0367, 0.7423], ["Cl", "4e", 0.4086, 0.0176, 0.3476], ["Cl", "4e", 0.4152, 0.1186, 0.0578], ["Cl", "4e", 0.4238, 0.6914, 0.7324]]}}, "notes_on_the_results": {"notes": ["Through its 3 O and 3 Cl, Re shares a corner with 1 P. Through its 1 O and 3 Cl, P shares a corner with 1 Re.", "The strongest bonds, judged by their lengths, form separate RePO₃Cl₆ groups, and the shortest contact between those is O–O at 2.84 Å.", "The relaxed crystal is itself among the listed phases, one from the Materials Project, and the Materials Project or the COD lists a sample in its space group.", "No moments survive from a start with parallel spins.", "The band gap is direct, at a point near k = (0.42, 0.11, −0.11). The valence bands are as high at the zone-boundary point k = (0.5, 0, 0), to within 0.01 eV. The conduction bands are as low at the zone-boundary point k = (0.5, 0.5, 0), to within 0.01 eV. Here k is in the reciprocal axes of the conventional cell."]}, "run_times": {"relaxation_and_ground_state": ["The learned potential PET-MAD, first guess at the structure, which DFT may not use (44 atoms): 16 s on 4 vCPUs (AMD EPYC).", "r²SCAN+rVV10 single point, 2 runs (44 atoms): 12 s (8 k-points) and 31 s (12 k-points, spin-polarised) on 16 vCPUs (Intel Xeon).", "r²SCAN+rVV10 relaxation, 2 runs (44 atoms): 29 s (12 k-points, 10 steps) and 35 s (40 k-points, 2 steps) on 16 vCPUs.", "r²SCAN+rVV10 single point with band energies, 2 runs (44 atoms, 12 k-points): 28 s (bands at 28 k-points) and 43 s (bands at 64 k-points) on 16 vCPUs (Intel Xeon).", "r²SCAN+rVV10+SOC single point with band energies (44 atoms, 8 k-points, bands at 15 k-points): 58 s on 16 vCPUs (Intel Xeon).", "Together these used 64 vCPU-minutes."]}}